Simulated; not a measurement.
{"formula": "Rb2Y2HfSe6", "space_group": "C2/m", "property": "effective masses", "method": {"name": "r²SCAN+rVV10 without spin–orbit coupling or phonons, as the bare bands' conductivity masses, averaged over each edge's carriers at 300 K", "program": "The DFT code and BoltzTraP2 26.3.1", "known_error": "In our tests against HSE06 with spin–orbit coupling, r²SCAN's mean masses were 8% off for the electrons of 12 semiconductors and 13% off for the holes of nine, which were mostly too light."}, "notes": ["A carrier's mass is the harmonic mean over directions.", "The distance to the next band is the least at one k-point, among the states within 0.1 eV of the edge.", "Coordinates of k are in the reciprocal axes of the conventional cell.", "The remaining notes are on the crystal's structure and ground state.", "The gap in r²SCAN+rVV10 is typically 20 to 30% too narrow, by our tests.", "With spin–orbit coupling a gap in r²SCAN+rVV10 is usually too narrow, so it needn't be nearer the real one than the gap without."], "structure": {"cell": {"a": 7.023, "b": 12.097, "c": 8.408, "beta": 106.8}, "sites": [["Rb", "4g", 0, 0.1716, 0], ["Y", "4h", 0, 0.3331, 0.5], ["Hf", "2c", 0, 0, 0.5], ["Se", "4i", 0.2492, 0, 0.3086], ["Se", "8j", 0.2256, 0.1571, 0.6928]], "relaxed_in": "r²SCAN+rVV10", "starting_structure": "a calculated one from the Alexandria database"}, "values": {"electron_mass_mₑ": 0.66, "electron_masses_by_direction_mₑ": {"along b": 0.38, "at 9° from the normal to the bc plane": 0.8, "at 9° from c": 1.6}, "electron_density_of_states_mass_mₑ": 0.96, "effective_density_of_conduction_states_at_300_K_per_cm3": 2.4e+19, "conduction_bottom_at": "zone-boundary point k = (0, 1, 0)", "distance_to_the_next_conduction_band_eV": 0.3, "hole_mass_mₑ": 0.69, "hole_masses_by_direction_mₑ": {"along b": 0.45, "along a": 0.49, "normal to the ab plane": 13}, "hole_density_of_states_mass_mₑ": 1.5, "effective_density_of_valence_states_at_300_K_per_cm3": 4.6e+19, "valence_top_at": "Γ", "distance_to_the_next_valence_band_eV": 0.0}, "ground_state": {"method": "r²SCAN+rVV10", "program": "dft", "energy_above_hull_meV_per_atom": 3, "magnetic_order": "none"}, "run_times": {"this_property": ["r²SCAN+rVV10 single point with band energies, 6 runs (11 atoms, 30 k-points): from 11 s (bands at 320 k-points) to 45 s (bands at 300 k-points) on 16 vCPUs, summing to 2.6 min.", "BoltzTraP2, band interpolation and Boltzmann transport (11 atoms, 6 bands, 614 irreducible k-points): 27 s on 4 vCPUs (AMD EPYC).", "Together these used 44 vCPU-minutes."]}}